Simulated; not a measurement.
{"material": "Hf0.5Zr0.5O2 with La on 12.5% of the cation sites and compensating vacancies on 3.12% of the O sites, as a (111) film at -2% biaxial strain", "series": ["Hf0.5Zr0.5O2 with 2n La on cation sites and n anion vacancies, in a cell of 32 formula units, as a (111) film at -2% strain: the number n changes", "Hf0.5Zr0.5O2 with 4 X on cation sites and 2 anion vacancies, in a cell of 32 formula units, as a (111) film at -2% strain: the element X changes", "Hf0.5Zr0.5O2 with 4 La on cation sites and 2 anion vacancies, in a cell of 32 formula units, as a (111) film: the strain changes", "Fluorite oxides with 4 La on cation sites and 2 anion vacancies, in a cell of 32 formula units, as a (111) film at -2% strain: the host changes"], "method": "Plane-wave PAW DFT in our DFT code, with static nuclei, in a neutral periodic cell of 32 formula units, Hf14Zr14La4O62. Structures were searched with the learned potential PET-MAD, which also proposed the steps, and relaxed on r²SCAN+rVV10's forces at the k-point (¼, ¼, ¼). Values in r²SCAN, PBEsol and LDA are each relaxed again in that functional, on its own lattice, and HSE06's are single points on the r²SCAN+rVV10 structures. Energies, gaps and charges are taken on four k-points that include Γ, after a search for lower electronic states, which also tries spin in the main method, and in the others if the gap is narrow. A gap is between the last filled and the first empty level there, a defect's included. The smooth cutoff is centred at 570 eV, or 510 eV in HSE06. The film is a bulk cell with no surfaces, whose plane is held at this strain from the same composition's stress-free polar phase (positive is tensile). It can stretch and shear out of that plane. The polar phase's long axis is a, its polar and spacer layers alternate along b, and its polar axis is c. Space groups are those of the pure oxides. Each phase was tested for a plateau by relaxing its atoms further, towards 0.001 eV/Å, and then its cell if they moved, and any fall of over 0.5 meV per formula unit was kept. The cations are in one fixed quasi-random arrangement. Coordinations are Hoppe's effective ones, with their weighted bond lengths. PET-MAD tried each compensating vacancy or guest anion on each site in turn, separately in each stress-free phase. With several such vacancies that reaches only a few of their arrangements, so a phase's lowest one may lie several to tens of meV per formula unit under the one that is given. The search for the tetragonal phase leans against forms in which Hf and Zr lose their eighth bond, and of two searches for a sevenfold phase, one that keeps it whole is preferred to one that half collapses. Each rival phase is clamped to the same plane, in the lowest of the orientations that fit it best. The polar phase has the film's named orientation, and is listed again in its own lowest one, which is the fair match for its rivals. Lattices are in the first one's axes. The orientations that are tried follow the pure phase's shape and symmetry, so with dopants or vacancies an untried one can lie lower. The other methods keep the main one's orientations, which needn't be their lowest, as the functionals differ in how far they favour a denser one. A phase that wasn't found may last in an orientation that fits less well. Two cells' levels are lined up by the mean electrostatic potential at their O atoms. There is no vibrational, surface or interface energy.", "known_errors": ["The checks against measurements give mean differences, for r²SCAN+rVV10 unless another method is named. Our marks were set beforehand. A value's is in brackets, and changes between compositions or stresses have to be within 50% of their size, with 80% going the right way.", "The polar phase's lattice constants, against measured ones of HfO2 with Ce, Y or Zr and of ZrO2: 0.6% off on 16 values (mark 1%). This met our marks.", "The HSE06 gap, against a film of Hf0.5Zr0.5O2: 6% too high on 1 value (mark 10%). This met our marks.", "The tetragonal phase's energy over the monoclinic's at 0 K, against the heats of that change in hot HfO2 and ZrO2: 28% too high on 2 values (mark 30%); the change is 98% off. This missed our marks.", "Whether the dopants with which one lab found a high remanent polarisation (Y, La, Sr, Ba, Nd, Sm and Er) favour polar over monoclinic HfO2, at 6.25%, more than those with a low one (Al, Ga, In, Mg, Co and Ni): 42 of 42 pairs go the right way. This met our marks. The order within either group wasn't tested.", "Which way HfO2's phases move with more Y, Sr, Ba, Mg or Ce, against experiment: 5 of 6 go the right way. This met our marks. The wrong one is Mg's.", "Other dopants weren't checked, nor the effects of vacancies or strain.", "VASP's r²SCAN+rVV10 differs by 6% on 23 energies (of 36 meV per formula unit on average).", "In undoped crystals, on 33 energies (of 47 meV per formula unit on average), the differences from the RPA are 6% for r²SCAN+rVV10, 33% for r²SCAN, 13% for PBEsol, 35% for LDA and 50% for HSE06.", "A doped cell's stress-free phases are searched twice, the second time harder. So a lower form may remain.", "Another quasi-random arrangement of the dopants changed 84 energies between phases by 24% on average, and 28 meV per formula unit at most."], "doubts": ["Some of these results are doubtful; see the notes after them."], "energy_over_the_antipolar_phase_meV_per_formula_unit": {"tetragonal (P4₂/nmc)": {"r²SCAN+rVV10": -31.7, "r²SCAN": -29.6, "PBEsol": -38.6, "LDA": -49.8, "HSE06": -38.8, "methods_agree_on_the_sign": "yes"}}, "lowest_of_these": {"r²SCAN+rVV10": "tetragonal", "r²SCAN": "tetragonal", "PBEsol": "tetragonal", "LDA": "tetragonal", "HSE06": "tetragonal"}, "phases": {"polar orthorhombic (Pca2₁)": {"search": "PET-MAD relaxed 1 start, of which 0 kept this phase, and r²SCAN+rVV10 refined 1.", "not_found": "In r²SCAN+rVV10 it distorted past our own limits for counting it as that phase, or changed its variant. It ended 0.38 Å rms from the pure polar phase, with 6 atoms over 0.7 Å from its sites, and 34% of the way to the antipolar phase. That end lies at -10.9 meV per formula unit from the antipolar phase."}, "monoclinic (P2₁/c)": {"search": "PET-MAD relaxed 2 starts, of which 0 kept this phase, and r²SCAN+rVV10 refined 1.", "not_found": "In r²SCAN+rVV10 it distorted past our own limits for counting it as that phase. It ended 0.37 Å rms from the pure monoclinic phase, with 6 atoms over 0.7 Å from its sites, and 30% of the way to the antipolar phase. That end lies at +31.9 meV per formula unit from the antipolar phase."}, "antipolar orthorhombic (Pbca)": {"search": "PET-MAD relaxed 22 starts, of which 22 kept this phase, and r²SCAN+rVV10 refined 4.", "r²SCAN+rVV10": {"a_b_c_A": [5.26, 5.038, 5.142], "angles_deg": [88.7, 88.2, 88.8], "volume_per_cation_site_A3": 34.04, "by_element": {"La": {"coordination": 6.9, "bond_A": 2.41, "bader_charge_e": 2.14}, "Hf": {"coordination": 6.6, "bond_A": 2.118, "bader_charge_e": 2.71}, "Zr": {"coordination": 6.5, "bond_A": 2.129, "bader_charge_e": 2.67}, "O": {"coordination": 3.2, "bond_A": 2.134, "bader_charge_e": -1.35}}, "mean_stress_in_the_plane_GPa": -6.3}, "r²SCAN": {"a_b_c_A": [5.278, 5.06, 5.165], "angles_deg": [88.5, 88.1, 88.7]}, "PBEsol": {"a_b_c_A": [5.249, 5.035, 5.135], "angles_deg": [88.7, 88.2, 88.8]}, "LDA": {"a_b_c_A": [5.204, 4.994, 5.091], "angles_deg": [88.7, 88.2, 88.8]}, "gap_eV": {"r²SCAN+rVV10": 4.31, "r²SCAN": 4.36, "PBEsol": 3.81, "LDA": 3.78, "HSE06": 5.41}, "lowest_sites_found": [{"what": "anion vacancy", "bonded_sites": ["Hf", "La", "Zr"], "nearest_dopant_A": 2.0, "nearest_vacancy_A": 6.5}, {"what": "anion vacancy", "bonded_sites": ["Hf", "Hf", "La"], "nearest_dopant_A": 2.0, "nearest_vacancy_A": 6.5}]}, "tetragonal (P4₂/nmc)": {"search": "PET-MAD relaxed 19 starts, of which 10 kept this phase, and r²SCAN+rVV10 refined 4.", "r²SCAN+rVV10": {"a_b_c_A": [5.167, 5.148, 5.164], "angles_deg": [87.3, 89.0, 88.6], "volume_per_cation_site_A3": 34.29, "by_element": {"La": {"coordination": 7.6, "bond_A": 2.443, "bader_charge_e": 2.15}, "Hf": {"coordination": 6.6, "bond_A": 2.13, "bader_charge_e": 2.72}, "Zr": {"coordination": 6.7, "bond_A": 2.147, "bader_charge_e": 2.69}, "O": {"coordination": 3.3, "bond_A": 2.154, "bader_charge_e": -1.36}}, "mean_stress_in_the_plane_GPa": -2.9, "rms_shift_from_the_pure_phase_A": 0.37, "share_of_Hf_and_Zr_with_eight_bonds_of_those_that_vacancies_allow": 0.38}, "r²SCAN": {"a_b_c_A": [5.18, 5.164, 5.182], "angles_deg": [87.2, 89.0, 88.7]}, "PBEsol": {"a_b_c_A": [5.149, 5.138, 5.156], "angles_deg": [87.3, 89.1, 88.8]}, "LDA": {"a_b_c_A": [5.107, 5.097, 5.106], "angles_deg": [87.5, 89.1, 88.7]}, "gap_eV": {"r²SCAN+rVV10": 4.26, "r²SCAN": 4.3, "PBEsol": 3.82, "LDA": 3.81, "HSE06": 5.39}, "lowest_sites_found": [{"what": "anion vacancy", "bonded_sites": ["Zr", "Zr", "Zr", "Zr"], "nearest_dopant_A": 4.2, "nearest_vacancy_A": 6.2}, {"what": "anion vacancy", "bonded_sites": ["Hf", "Hf", "Zr", "Zr"], "nearest_dopant_A": 4.3, "nearest_vacancy_A": 6.2}]}, "best-oriented polar": {"search": "PET-MAD relaxed 6 starts, of which 0 kept this phase, and r²SCAN+rVV10 refined 1.", "not_found": "In r²SCAN+rVV10 it relaxed to a structure nearer to the tetragonal phase. It ended 0.49 Å rms from the pure tetragonal phase, with 14 atoms over 0.7 Å from its sites, and 47% of the way to the polar phase. That end lies at -17.7 meV per formula unit from the antipolar phase."}, "non-polar orthorhombic (Pbcn)": {"not_found": "It wasn't found without stress, so it wasn't tried as a film."}}, "r²SCAN+rVV10_structure_of_the_polar_start's_end": {"cell_A": [[10.422, 0.221, 0.197], [0.059, 10.24, 0.197], [0.059, 0.221, 10.311]], "fractional_positions": {"La": "0.0097 0.0020 0.0090; 0.2496 0.4941 0.2444; 0.5035 0.4850 0.5078; 0.5133 0.7673 0.7498", "Hf": "0.0083 0.0102 0.4953; 0.9804 0.2508 0.7419; 0.0227 0.5211 0.5143; 0.9927 0.7450 0.2575; 0.2549 0.2419 0.4954; 0.2694 0.7450 0.5001; 0.4945 0.2336 0.2609; 0.4810 0.2210 0.7474; 0.5022 0.5062 0.9872; 0.4920 0.7363 0.2505; 0.7555 0.9965 0.7746; 0.7593 0.2464 0.9985; 0.7597 0.2489 0.4939; 0.7609 0.7365 0.0100", "Zr": "0.9775 0.2483 0.2492; 0.0122 0.5110 0.0030; 0.9887 0.7457 0.7524; 0.2371 0.0107 0.2551; 0.2263 0.0129 0.7401; 0.2671 0.2373 0.9870; 0.2494 0.5069 0.7546; 0.2700 0.7461 0.0013; 0.5119 0.0073 0.0111; 0.4970 0.9986 0.5004; 0.7383 0.0036 0.2614; 0.7598 0.5094 0.2652; 0.7649 0.5063 0.7712; 0.7650 0.7356 0.5036", "O": "0.1440 0.1603 0.1295; 0.1078 0.1488 0.3740; 0.1159 0.1490 0.6189; 0.1274 0.1676 0.8649; 0.0546 0.4102 0.1732; 0.1431 0.3936 0.4351; 0.0829 0.4137 0.6910; 0.1874 0.4173 0.9530; 0.1265 0.6664 0.1210; 0.1194 0.6530 0.3855; 0.1375 0.6472 0.6256; 0.1155 0.6418 0.8729; 0.0731 0.9173 0.2111; 0.1812 0.9185 0.4387; 0.0556 0.9170 0.6736; 0.1815 0.8967 0.9001; 0.3847 0.1213 0.1283; 0.3665 0.1059 0.3753; 0.3700 0.1212 0.6206; 0.3665 0.0999 0.8738; 0.3815 0.3457 0.3763; 0.3343 0.3597 0.6380; 0.4123 0.3606 0.8688; 0.3999 0.6268 0.1165; 0.3691 0.6242 0.3727; 0.3756 0.6222 0.6342; 0.3685 0.6127 0.8805; 0.3230 0.8528 0.1767; 0.4351 0.8410 0.4195; 0.3315 0.8751 0.6483; 0.4282 0.8540 0.9409; 0.6368 0.1465 0.1365; 0.6111 0.1312 0.3980; 0.6160 0.1431 0.8827; 0.4381 0.3704 0.1229; 0.6398 0.3687 0.3464; 0.6052 0.2908 0.6156; 0.6587 0.3950 0.9077; 0.6374 0.6157 0.1328; 0.6343 0.6462 0.3747; 0.6538 0.6018 0.6339; 0.6331 0.6372 0.8901; 0.5782 0.9044 0.1816; 0.6740 0.8997 0.4323; 0.5837 0.0049 0.6786; 0.6663 0.8987 0.9293; 0.8751 0.1309 0.1354; 0.8614 0.1113 0.3791; 0.8614 0.1129 0.6242; 0.8636 0.1302 0.8712; 0.8095 0.3714 0.1367; 0.8877 0.3653 0.3934; 0.8391 0.3644 0.6435; 0.9152 0.3675 0.8971; 0.8898 0.6236 0.1335; 0.8794 0.6114 0.3861; 0.8965 0.6180 0.6391; 0.8710 0.6171 0.8882; 0.8310 0.8581 0.1630; 0.9243 0.8489 0.4284; 0.7872 0.8338 0.6757; 0.8970 0.8575 0.8932"}}, "notes_on_the_results": {"doubts": ["The cell that is listed as tetragonal is so only on average. It has distorted with the cell's own period, and only 38% of the Hf and Zr that could have eight bonds keep them. An undistorted tetragonal phase would lie higher."]}, "run_times": ["one phase's search with PET-MAD, and its r²SCAN+rVV10 relaxations in our DFT code, 3 runs (94 atoms): 1,320 to 1,995 s each on 4 vCPUs (AMD EPYC).", "one phase's search with PET-MAD, and its r²SCAN+rVV10 relaxations in our DFT code, 7 runs (94 atoms): 1,019 to 6,401 s each on 8 vCPUs (AMD EPYC, Intel Xeon).", "tighter r²SCAN+rVV10 relaxations of the phases in our DFT code, 3 runs (94 atoms): 70 to 232 s each on 8 vCPUs (AMD EPYC 9755, Intel Xeon).", "one phase's r²SCAN+rVV10 relaxations in our DFT code as a clamped film, with starts and steps from PET-MAD, 5 runs (94 atoms): 159 to 486 s each on 8 vCPUs (AMD EPYC, AMD EPYC 9755, Intel Xeon, Intel Xeon 6975P-C).", "r²SCAN+rVV10 single points in our DFT code, with a search for lower electronic states and Bader charges (94 atoms): 1,012 s on 8 vCPUs (AMD EPYC 9755).", "the phases, bands and saddle relaxed again in r²SCAN, in our DFT code, with steps from PET-MAD (94 atoms): 299 s on 8 vCPUs (AMD EPYC 9755).", "tighter r²SCAN relaxations of the phases in our DFT code (94 atoms): 227 s on 8 vCPUs (AMD EPYC 9755).", "r²SCAN single points in our DFT code, with a search for lower electronic states (94 atoms): 199 s on 8 vCPUs (AMD EPYC 9755).", "the phases, bands and saddle relaxed again in PBEsol, in our DFT code, with steps from PET-MAD (94 atoms): 290 s on 8 vCPUs (AMD EPYC 9755).", "tighter PBEsol relaxations of the phases in our DFT code (94 atoms): 87 s on 8 vCPUs (AMD EPYC 9755).", "PBEsol single points in our DFT code, with a search for lower electronic states (94 atoms): 60 s on 8 vCPUs (AMD EPYC 9755).", "the phases, bands and saddle relaxed again in LDA, in our DFT code, with steps from PET-MAD (94 atoms): 257 s on 8 vCPUs (AMD EPYC 9755).", "tighter LDA relaxations of the phases in our DFT code (94 atoms): 118 s on 8 vCPUs (AMD EPYC 9755).", "LDA single points in our DFT code, with a search for lower electronic states (94 atoms): 53 s on 8 vCPUs (AMD EPYC 9755).", "HSE06 single points in our DFT code, with a search for lower electronic states (94 atoms): 22 s on one H100."]}